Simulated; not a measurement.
{"formula": "Sc3PdAl12", "space_group": "P4/mmm", "property": "orbital make-up of the electronic states", "method": {"name": "r²SCAN, with Löwdin's projections of the states", "program": "our DFT code", "known_error": "In our tests on 61 crystals, our DFT code and VASP agreed within 0.05 eV on a centre and 1 point on a share nine times in ten, but another choice of orbitals often changes a share by 10 to 60% of itself, and typically moves a centre by 0.1 eV, or by 0.3 for an early metal's d and 0.7 for a metal's p."}, "notes": ["Our DFT code projects the states on free atoms' orbitals, made orthogonal by Löwdin's method, and our own script averages over energy, so counts and shares are approximate.", "A shell's centre is the mean energy of the middle 80% of its filled states, over all its element's atoms, and its marks are the means around their 10% and 90% points. Its count includes its share of the bonds, so a formally empty shell has one too.", "Energies are from the Fermi level, and states are counted down to −12 eV, or −17 for Sc 3d and Al 3p. A shell may have gaps between its marks, so its centre is a mean and needn't be a level. Weight in a distant band can pull a mark far out, and the centre too.", "Densities of states are of both spins, and are converged to about 5%, except beside narrow peaks and in dips. Those at the Fermi level are averaged over about 0.1 eV, so beside a steep edge they take in its tail.", "The rest of the states lies in shells that aren't named, such as most elements' outer s, or in no orbital, as between the atoms. Most metals' empty p shells aren't projected on, so their neighbours' counts and shares take in part of that weight.", "The d shell of Sc is wide enough to take in part of the neighbours' states, so its weight in the filled states and at the Fermi level can be too high."], "structure": {"cell": {"a": 4.053, "c": 16.152}, "sites": [["Sc", "1a", 0, 0, 0], ["Sc", "2g", 0, 0, 0.2538], ["Pd", "1b", 0, 0, 0.5], ["Al", "1c", 0.5, 0.5, 0], ["Al", "1d", 0.5, 0.5, 0.5], ["Al", "2h", 0.5, 0.5, 0.2556], ["Al", "4i", 0, 0.5, 0.1273], ["Al", "4i", 0, 0.5, 0.3849]], "relaxed_in": "r²SCAN", "starting_structure": "a calculated one from the Alexandria database"}, "values": {"filled_shells": {"Sc 3d": {"electrons_per_atom": 2.2, "centre_eV": -2.1, "lower_mark_eV": -5.2, "upper_mark_eV": -0.4}, "Pd 4d": {"electrons_per_atom": 9.3, "centre_eV": -4.32, "lower_mark_eV": -5.9, "upper_mark_eV": -2.2}, "Al 3p": {"electrons_per_atom": 2.2, "centre_eV": -3.9, "lower_mark_eV": -8.0, "upper_mark_eV": -1.0}}, "states_at_the_fermi_level_per_eV_per_atom": 0.28, "mean_states_per_eV_per_atom_in_ranges_from_the_fermi_level": {"−1.5 to 0 eV": 0.35, "−0.3 to 0 eV": 0.27, "0 to 0.3 eV": 0.27, "0 to 1.5 eV": 0.45}, "shares_at_the_fermi_level_percent": {"Al 3p": 44, "Sc 3d": 35, "Pd 4d": 4, "the rest": 18}, "states_at_the_fermi_level_per_eV_per_atom_of_its_element": {"Sc 3d": 0.51, "Pd 4d": 0.17, "Al 3p": 0.16}}, "ground_state": {"method": "r²SCAN", "program": "our DFT code", "energy_above_hull_meV_per_atom": 50, "magnetic_order": "none"}, "notes_on_the_results": {"notes": ["Within 1.5 eV of the Fermi level the density of states, per eV and atom and averaged over about 0.1 eV, is highest (0.64) at +1.25 eV. Within 1.5 eV of the Fermi level it is lowest (0.26) at +0.20 eV."]}, "run_times": {"this_property": ["Our DFT code, r²SCAN single point with density of states (16 atoms, 243 k-points, 1,024-point k-mesh for the density of states): 14 s on 16 vCPUs (AMD EPYC)."]}}